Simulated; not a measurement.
{"formula": "Nd5As2O10Cl", "space_group": "C2/m", "property": "electric field gradients and quadrupole couplings", "method": {"name": "r²SCAN", "program": "our DFT code", "known_error": "In our tests on 74 crystals, 83 quadrupole couplings of various elements lay typically 10% from the measured ones, and within 25% four times in five, though small ones can be far off."}, "notes": ["The gradients are for atoms at rest. Vzz is the tensor's principal value of largest size. A coupling is the size of eQVzz/h, for the isotope's tabulated quadrupole moment Q (Stone, IAEA, INDC(NDS)-0833, 2021). A site's number counts its element's sites in the structure's order.", "Any hyperfine field from the 4f moments of Nd is left out.", "The remaining notes are on the crystal's structure and ground state.", "Nd is calculated as trivalent, with its 4f electrons held in the core, so their moment and levels are left out. Its PAW file is pslibrary's, regenerated with an added f projector that was set by agreement with VASP.", "The gap in r²SCAN is usually too narrow, but the 4f levels that are left out, above all Pr's and Tb's, can really lie inside a wide gap, and make the real one narrower still."], "caution": "Some of these results are doubtful; see the notes after them.", "structure": {"cell": {"a": 12.483, "b": 5.695, "c": 9.069, "beta": 116.65}, "sites": [["Nd", "2a", 0, 0, 0], ["Nd", "4i", 0.2525, 0, 0.8703], ["Nd", "4i", 0.5015, 0, 0.2936], ["As", "4i", 0.2159, 0, 0.3911], ["O", "4i", 0.3587, 0, 0.3962], ["O", "8j", 0.1199, 0.2536, 0.9153], ["O", "8j", 0.1424, 0.2333, 0.2474], ["Cl", "2c", 0, 0, 0.5]], "relaxed_in": "r²SCAN", "starting_structure": "a calculated one from the Materials Project"}, "values": {"sites": {"Nd1": {"Vzz_1e21_V_per_m2": null}, "Nd2": {"Vzz_1e21_V_per_m2": null}, "Nd3": {"Vzz_1e21_V_per_m2": null}, "As": {"Vzz_1e21_V_per_m2": -25.6, "asymmetry": 0.16, "isotope": "75As", "quadrupole_coupling_size_MHz": 192, "highest_NQR_line_MHz": 96.6}, "O1": {"Vzz_1e21_V_per_m2": 8.64, "asymmetry": 0.08, "isotope": "17O", "quadrupole_coupling_size_MHz": 5.35, "highest_NQR_line_MHz": 1.6}, "O2": {"Vzz_1e21_V_per_m2": -0.86, "asymmetry": 0.9, "isotope": "17O", "quadrupole_coupling_size_MHz": 0.534, "highest_NQR_line_MHz": 0.143}, "O3": {"Vzz_1e21_V_per_m2": 8.87, "asymmetry": 0.09, "isotope": "17O", "quadrupole_coupling_size_MHz": 5.49, "highest_NQR_line_MHz": 1.64}, "Cl": {"Vzz_1e21_V_per_m2": 3.88, "asymmetry": 0.87, "Vzz_axis": "at 73° to its shortest bond (to As)", "isotope": "35Cl", "quadrupole_coupling_size_MHz": 7.66, "highest_NQR_line_MHz": 4.29}}}, "ground_state": {"method": "r²SCAN", "program": "our DFT code", "energy_above_hull_meV_per_atom": 0, "magnetic_order_without_4f_moments": "none"}, "notes_on_the_results": {"notes": ["In 10²¹ V/m², Vzz comes out as −9.16 (asymmetry 0.28) at Nd1, +16.4 (asymmetry 0.15) at Nd2 and −13.5 (asymmetry 0.81) at Nd3. That isn't given as a value, since the 4f electrons are frozen as a round shell, which leaves out their own gradient.", "By Löwdin's projections, Cl's p orbital along the axis of Vzz holds 1.83 electrons, and the two across it 1.87 each on average. These counts move charge from anions to cations, so they compare only between sites with like neighbours, and to about 0.03 electron. In our tests an imbalance of under 0.2 electron followed the gradient poorly.", "Where the asymmetry is near 1, Vzz's sign and axis say little."]}, "run_times": {"this_property": ["Our DFT code, r²SCAN single point with electric field gradients (18 atoms, 160 k-points): 9 s on 16 vCPUs (AMD EPYC).", "Our DFT code, r²SCAN single point (18 atoms, 160 k-points): 20 s on 16 vCPUs (AMD EPYC).", "Together these used 7.7 vCPU-minutes."]}}